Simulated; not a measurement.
{"formula": "V4Rh3Pt", "space_group": "Pmma", "property": "orbital make-up of the electronic states", "method": {"name": "r²SCAN, with Löwdin's projections of the states", "program": "our DFT code", "known_error": "In our tests on 61 crystals, our DFT code and VASP agreed within 0.05 eV on a centre and 1 point on a share nine times in ten, but another choice of orbitals often changes a share by 10 to 60% of itself, and typically moves a centre by 0.1 eV, or by 0.3 for an early metal's d and 0.7 for a metal's p."}, "notes": ["Our DFT code projects the states on free atoms' orbitals, made orthogonal by Löwdin's method, and our own script averages over energy, so counts and shares are approximate.", "A shell's centre is the mean energy of the middle 80% of its filled states, over all its element's atoms, and its marks are the means around their 10% and 90% points. Its count includes its share of the bonds, so a formally empty shell has one too.", "Energies are from the Fermi level, and states are counted down to −12 eV, or −17 for V 3d. A shell may have gaps between its marks, so its centre is a mean and needn't be a level. Weight in a distant band can pull a mark far out, and the centre too.", "Densities of states are of both spins, and are converged to about 5%, except beside narrow peaks and in dips. Those at the Fermi level are averaged over about 0.1 eV, so beside a steep edge they take in its tail.", "The rest of the states lies in shells that aren't named, such as most elements' outer s, or in no orbital, as between the atoms. Most metals' empty p shells aren't projected on, so their neighbours' counts and shares take in part of that weight.", "These states are calculated without spin–orbit coupling, which would split Pt 5d.", "The remaining notes are on the crystal's structure and ground state.", "r²SCAN can give a metal moments that are too large, or that the real one lacks, and can choose the wrong order."], "caution": "The crystal's structure or ground state is in some doubt; see the notes after the results.", "values": {"filled_shells": {"V 3d": {"electrons_per_atom": 3.8, "centre_eV": -2.0, "lower_mark_eV": -4.9, "upper_mark_eV": -0.3}, "Rh 4d": {"electrons_per_atom": 8.3, "centre_eV": -3.17, "lower_mark_eV": -5.1, "upper_mark_eV": -1.2}, "Pt 5d": {"electrons_per_atom": 8.8, "centre_eV": -4.43, "lower_mark_eV": -5.7, "upper_mark_eV": -1.9}}, "states_at_the_fermi_level_per_eV_per_atom": 0.92, "mean_states_per_eV_per_atom_in_ranges_from_the_fermi_level": {"−1.5 to 0 eV": 1.05, "−0.3 to 0 eV": 0.92, "0 to 0.3 eV": 0.89, "0 to 1.5 eV": 1.14}, "shares_at_the_fermi_level_percent": {"V 3d": 69, "Rh 4d": 17, "Pt 5d": 4, "the rest": 10}, "states_at_the_fermi_level_per_eV_per_atom_of_its_element": {"V 3d": 1.26, "Rh 4d": 0.42, "Pt 5d": 0.26}}, "structure": {"cell": {"a": 8.704, "b": 5.466, "c": 4.626}, "sites": [["V", "4g", 0, 0.2504, 0], ["V", "4k", 0.25, 0.2442, 0.3544], ["Rh", "2c", 0, 0, 0.5], ["Rh", "2e", 0.25, 0, 0.8655], ["Rh", "2f", 0.25, 0.5, 0.8621], ["Pt", "2d", 0, 0.5, 0.5]], "relaxed_in": "r²SCAN", "starting_structure": "a calculated one from the Alexandria database"}, "ground_state": {"method": "r²SCAN", "program": "our DFT code", "energy_above_hull_meV_per_atom": 38, "magnetic_order": "antiferromagnetic"}, "notes_on_the_results": {"notes": ["Within 1.5 eV of the Fermi level the density of states, per eV and atom and averaged over about 0.1 eV, is highest (1.51) at +1.40 eV. Within 1.5 eV of the Fermi level it is lowest (0.77) at +0.45 eV.", "The remaining notes are on the crystal's structure and ground state.", "In its magnetic order, a distortion shifts atoms by up to 0.02 Å, which is averaged out in the structure that is given."]}, "run_times": {"this_property": ["Our DFT code, r²SCAN single point with density of states (32 atoms, 100 k-points, 800-point k-mesh for the density of states, spin-polarised): 9.3 min on 16 vCPUs (AMD EPYC)."]}}